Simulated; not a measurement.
{"formula": "Rb2Co2RhS4", "space_group": "Fmmm", "property": "band gap", "method": {"name": "HSE06, without phonons or spin–orbit coupling", "program": "dft", "known_error": "In our tests on 44 magnetic insulators of 3d metals, HSE06 missed the measured gap, mostly an edge of absorption, by 0.7 eV on average, and was usually too wide."}, "notes": ["The least direct gap is taken within one spin.", "HSE06 can open a false gap in a magnetic chalcogenide, pnictide or intermetallic compound of V, Cr, Fe, Co or Ni that is really a metal, or make a real gap far too wide: in one of our tests three times the measured one.", "Coordinates of k are in the reciprocal axes of the conventional cell.", "The remaining notes are on the crystal's structure and ground state.", "r²SCAN's large moments can open a gap in a chalcogenide or pnictide of Fe, Co or Ni that is really a metal, as FeSe is, though a real gap may also be over twice as wide.", "r²SCAN can choose the wrong magnetic order, or give one to a crystal that really has none."], "caution": "The crystal's structure or ground state is in some doubt; see the notes after the results.", "values": {"band_gap_eV": 1.57, "gap_type": "between opposite spins", "valence_top_at": "zone-boundary point k = (0, 1, 0)", "conduction_bottom_at": "zone-boundary point k = (0, 1, 1)", "least_direct_gap_eV": 1.63, "least_direct_gap_at": "zone-boundary point k = (0, 1, 1)"}, "structure": {"cell": {"a": 5.756, "b": 10.114, "c": 14.04}, "sites": [["Rb", "8i", 0, 0, 0.3385], ["Co", "8e", 0.25, 0.25, 0], ["Rh", "4a", 0, 0, 0], ["S", "16m", 0, 0.1748, 0.1067]], "relaxed_in": "r²SCAN", "starting_structure": "a calculated one from the Open Quantum Materials Database"}, "ground_state": {"method": "r²SCAN", "program": "dft", "energy_above_hull_meV_per_atom": 8, "band_gap_eV": 0.66, "magnetic_order": "ferromagnetic", "kind_of_order_is_decided_in_this_method": false}, "notes_on_the_results": {"notes": ["The valence top is in the majority spin, and the conduction bottom in the other.", "The remaining notes are on the crystal's structure and ground state.", "The magnetic order is undecided, since the lowest states are too close to rank with confidence."]}, "run_times": {"this_property": ["HSE06 single point with band energies (9 atoms, 45 k-points, bands at 5 k-points, spin-polarised): 25 s on 16 vCPUs (AMD EPYC)."]}}